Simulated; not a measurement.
{"formula": "GdGaF6", "space_group": "R-3", "property": "magnetic ground state among collinear orders", "method": {"name": "r²SCAN", "program": "dft", "known_error": "On compounds whose moments are Gd's in our tests, it told rightly whether a magnet has a net moment or is an antiferromagnet in 74 of 88, and gave a net moment to 14 of the 68 antiferromagnets. Its competing phases and elements may have used any of our builds. Put on one zero, their energies agreed within 0.13 meV per atom in nine of ten, but about one magnetic run in fifty ended in another state."}, "notes": ["The moments are spins alone, and a site's is that within a sphere whose radius is about 0.4 of its atom's shortest bond.", "The gap of a halide in r²SCAN is typically 25 to 35% too narrow, by our tests."], "caution": "Some of these results are doubtful; see the notes after them.", "structure": {"cell": {"a": 5.411, "c": 14.338}, "sites": [["Gd", "3a", 0, 0, 0], ["Ga", "3b", 0, 0, 0.5], ["F", "18f", 0.0315, 0.4042, 0.2432]], "relaxed_in": "r²SCAN", "starting_structure": "a calculated one, made by putting other elements into a structure from the Materials Project or the Crystallography Open Database and relaxing it with the learned potential PET-OMat"}, "values": {"magnetic_order": "ferromagnetic", "kind_of_order_is_decided_in_this_method": false, "net_moment_μB_per_formula_unit": 7.0, "magnetisation_T": 0.67, "site_moments_μB": {"Gd": 6.85}}, "ground_state": {"method": "r²SCAN", "program": "dft", "energy_above_hull_meV_per_atom": 56}, "notes_on_the_results": {"notes": ["The lowest orders that were compared lie within 1 meV per magnetic atom of each other, so in this method the crystal would order only below about 10 K, if at all, unless other pairs of spins couple more strongly.", "The magnetic order is undecided, since the lowest states are too close to rank with confidence. One of them has opposed spins and no net moment, and the values are for another.", "This is the lowest state found from four collinear starts. With the full k-points, and relaxed only where that promised a gain, the best other state, in which the share of Gd–Gd pairs that are opposed is none at 5.41 Å and all at 5.71 Å, lies within 0.1 meV per Gd of it. The gap depends on the order: in r²SCAN and on the same k-points, another state, with opposed spins and no net moment, has a gap that is 0.06 eV wider."]}}